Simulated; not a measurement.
{"formula": "SrCa2Ag6", "space_group": "P6/mmm", "property": "Bader charges", "method": {"name": "r²SCAN, with Bader's analysis of the density", "program": "our DFT code", "known_error": "In our tests on over 100 crystals, our DFT code's and VASP's mean charges of an element differed by 0.01 e in the median, and by about 0.3 e at most, in perchlorates, where our DFT code's match a calculation with all the electrons."}, "notes": ["A Bader charge is not an oxidation state: in a salt it's usually smaller, and in an alloy it also counts how the atoms share the space.", "Our own script averages the atoms' charges, and gives any maximum of the density on a bond between two like atoms of a non-metal or metalloid to those atoms.", "Electrons between the atoms, as in an electride, count as an atom's unless the density has a maximum there."], "structure": {"cell": {"a": 8.216, "c": 3.755}, "sites": [["Sr", "1a", 0, 0, 0], ["Ca", "2c", "1/3", "2/3", 0], ["Ag", "6k", 0.3356, 0, 0.5]], "relaxed_in": "r²SCAN", "starting_structure": "a calculated one from the Alexandria database"}, "values": {"mean_charges_e": {"Sr": 1.37, "Ca": 1.42, "Ag": -0.7}, "mean_basin_volumes_Å3": {"Sr": 19.4, "Ca": 15.3, "Ag": 28.3}}, "ground_state": {"method": "r²SCAN", "program": "our DFT code", "energy_above_hull_meV_per_atom": 35, "magnetic_order": "none"}, "run_times": {"this_property": ["Our DFT code, r²SCAN single point with Bader charges (9 atoms, 468 k-points): 23 s on 4 vCPUs (AMD EPYC)."]}}